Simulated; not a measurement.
{"formula": "ZnSnSbAs", "space_group": "Cc", "property": "Pockels effect", "method": {"name": "r²SCAN perturbation theory for χ⁽²⁾, the Raman tensors and the Born charges, and r²SCAN+rVV10 finite displacements for the vibrations at Γ, in a clamped cell at 0 K and at low optical frequency", "program": "The DFT code, with our own scripts for combining those by Veithen, Gonze and Ghosez's formula", "known_error": "The error of these figures isn't known, since our tests against measurement counted no such run."}, "notes": ["A direction in square brackets is a lattice vector's.", "If spin–orbit coupling, which this response leaves out, makes the real gap narrower than r²SCAN's is without it, the electrons' response is probably larger, and if it closes or inverts the gap these values don't hold.", "The remaining notes are on the crystal's structure and ground state.", "The ground state's two gaps alone don't show whether spin–orbit coupling has inverted the bands.", "With spin–orbit coupling a gap in r²SCAN+rVV10 is usually too narrow, unless the bands are inverted, so it needn't be nearer the real one than the gap without."], "caution": "Some of these results are doubtful; see the notes after them.", "values": {"largest_r_pm_per_V": null, "largest_n3r_pm_per_V": null, "largest_n3r_over_the_permittivity_along_the_field_pm_per_V": null}, "structure": {"cell": {"a": 8.575, "b": 8.574, "c": 7.418, "beta": 125.18}, "sites": [["Zn", "4a", 0, 0.1393, 0], ["Sn", "4a", 0.025, 0.3851, 0.5], ["Sb", "4a", 0.1249, 0.1114, 0.7507], ["As", "4a", 0.1498, 0.3632, 0.2494]], "relaxed_in": "r²SCAN+rVV10", "starting_structure": "a calculated one from the Open Quantum Materials Database"}, "ground_state": {"method": "r²SCAN+rVV10", "program": "dft", "energy_above_hull_meV_per_atom": 12, "magnetic_order": "none"}, "notes_on_the_results": {"notes": ["This run failed a check, so its figures are only in these notes, as calculated, and aren't given as values. In r²SCAN+rVV10 the gap is only 0.18 eV, under our limit of 0.3 eV, below which a response of third order may be far off. In r²SCAN+rVV10 the least direct gap is only 0.18 eV, under our limit of 0.7 eV, below which a response of third order depends strongly on the gap, and may not be converged. In r²SCAN+rVV10 the least direct gap is only 0.18 eV, under our limit of 0.3 eV, below which the response to a field may not be converged.", "The electrons' response keeps r²SCAN's own gap, which is about 0.2 eV on its k-mesh, though a mesh can miss the band edges. The cell is clamped, as above its acoustic resonances, so the part that a piezoelectric strain adds is left out.", "r in pm/V, with its electrons' and its ions' parts in brackets, and x along a, y along b and z normal to both: r₂₃ = −9.14 (−10.7, +1.56), r₄₂ = −8.33 (−10.1, +1.82), r₁₃ = +6.78 (+8.86, −2.08), r₅₁ = +6.65 (+8.68, −2.03), r₂₁ = +3.30 (+3.07, +0.22), r₁₁ = −2.12 (−3.35, +1.23), and the other independent entries are smaller.", "The largest coefficient for any polarisation of the light and direction of the field is 10.5 pm/V, for light polarised at θ = 58° from z and φ = 88° from x, and a field at θ = 47° from z and φ = 107° from x. The clamped permittivity along that field is 18.6.", "Of that coefficient, taken as positive, the electrons give +12.3 pm/V and the ions −1.79. The ions' largest parts come from the vibrations at 211 cm⁻¹ (−0.55 pm/V, with its kinetic energy 56% on As and 33% on Sn), 223 cm⁻¹ (−0.39 pm/V, with 63% on As and 36% on Sn) and 229 cm⁻¹ (−0.35 pm/V, with 61% on As, 22% on Zn and 17% on Sn).", "The electrons' refractive index n at low frequency is 3.806 for light polarised at θ = 47° from z and φ = 0° from x; 3.993 along b; 4.268 at θ = 43° from z and φ = 180° from x (x lies along a, and z is normal to a and b). A field E changes the refractive index n by −n³rE/2.", "The product n³r reaches 756 pm/V, for light polarised at θ = 54° from z and φ = 180° from x, and a field at θ = 55° from z and φ = 180° from x. There n is 4.248 and r is 9.86 pm/V, of which the electrons give +13.7 pm/V and the ions −3.88. The ions' largest parts come from the vibrations at 223 cm⁻¹ (−1.91 pm/V, with its kinetic energy 63% on As and 36% on Sn) and 212 cm⁻¹ (−1.04 pm/V, with 50% on As, 26% on Sn and 14% on Zn).", "The ratio of n³r to the clamped permittivity along the field reaches 38.2 pm/V, for light polarised at θ = 52° from z and φ = 180° from x, and a field along [1 0 −1]. There n is 4.254, the clamped permittivity is 19.6, and r is 9.72 pm/V, of which the electrons give +13.5 pm/V and the ions −3.79. The ions' largest parts come from the vibrations at 223 cm⁻¹ (−1.78 pm/V, with its kinetic energy 63% on As and 36% on Sn) and 212 cm⁻¹ (−1.19 pm/V, with 50% on As, 26% on Sn and 14% on Zn).", "The remaining notes are on the crystal's structure and ground state.", "In r²SCAN+rVV10, a gap as narrow as this crystal's is often half the real one, or less."]}, "run_times": {"this_property": ["r²SCAN DFPT Raman tensors and χ⁽²⁾ with their ground state (8 atoms, 48 k-points, 384-point k-mesh for the density and further k-points of its own for the field's response): 41 min on 16 vCPUs (AMD EPYC).", "r²SCAN+rVV10 finite-difference Γ-point phonons with their ground state (8 atoms, 180 k-points): 3.2 min on 16 vCPUs (AMD EPYC).", "r²SCAN DFPT permittivity and Born charges with their ground state (8 atoms, 180 k-points, 891-point k-mesh for the density and further k-points of its own for the field's response): 3.6 min on 16 vCPUs (AMD EPYC).", "Together these used 13 vCPU-hours."]}}